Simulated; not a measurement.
{"formula": "Cu2V3Sb(PO4)6", "space_group": "P1", "property": "electric field gradients and quadrupole couplings", "method": {"name": "r²SCAN+U (U = 1 eV on V)", "program": "dft", "known_error": "In our tests on 74 crystals, none a known magnet or with a U, 83 quadrupole couplings lay typically 10% from the measured ones, but small ones can be far off, and in four salts with nearly degenerate d orbitals Fe's Mössbauer splittings were mostly 1.6 to 3 times too large."}, "notes": ["The gradients are for atoms at rest. Vzz is the tensor's principal value of largest size. A coupling is the size of eQVzz/h, for the isotope's tabulated quadrupole moment Q (Stone, IAEA, INDC(NDS)-0833, 2021). A site's number counts its element's sites in the structure's order.", "Spin–orbit coupling is left out, which can move the gradients at and beside Sb. In our tests it moved some heavy elements' by next to nothing, and Bi's in Bi₂Se₃ by over half.", "The gradients are those of the magnetic state, whose order, uneven filling of the orbitals or slight distortion can give a site a gradient or an asymmetry that the structure's symmetry forbids. Where it makes a site's atoms differ, the largest is given. An NQR line leaves out the hyperfine field of that order, which would split it.", "The remaining notes are on the crystal's structure and ground state.", "r²SCAN binds monovalent Cu in oxides too weakly against divalent Cu and the metal, by about 0.1 eV for each Cu atom in our test against measurement. So it makes Cu₂O unstable against CuO and Cu, though the real one is stable.", "r²SCAN+U can choose the wrong magnetic order, or give one to a crystal that really has none.", "With a U, an order of the d orbitals can distort a crystal far more than it really does."], "caution": "Some of these results are doubtful; see the notes after them.", "structure": {"cell": {"a": 8.495, "b": 8.517, "c": 8.589, "alpha": 90.34, "beta": 119.53, "gamma": 119.2}, "sites": [["Cu", "1a", 0, 0, 0], ["Cu", "1a", 0.1456, 0.3887, 0.6903], ["V", "1a", 0.2846, 0.4322, 0.1446], ["V", "1a", 0.6942, 0.0727, 0.3612], ["V", "1a", 0.7071, 0.573, 0.8684], ["Sb", "1a", 0.2698, 0.9146, 0.6322], ["P", "1a", 0.203, 0.764, 0.2432], ["P", "1a", 0.2046, 0.2507, 0.4649], ["P", "1a", 0.4921, 0.2508, 0.0421], ["P", "1a", 0.4937, 0.7514, 0.9611], ["P", "1a", 0.777, 0.7517, 0.5371], ["P", "1a", 0.7853, 0.2382, 0.7685], ["O", "1a", 0.0031, 0.2406, 0.4315], ["O", "1a", 0.0284, 0.7787, 0.0741], ["O", "1a", 0.1562, 0.738, 0.3994], ["O", "1a", 0.1831, 0.0623, 0.4819], ["O", "1a", 0.1987, 0.593, 0.1857], ["O", "1a", 0.2254, 0.2784, 0.3031], ["O", "1a", 0.298, 0.2285, 0.041], ["O", "1a", 0.329, 0.7444, 0.7617], ["O", "1a", 0.3395, 0.5471, 0.9532], ["O", "1a", 0.3827, 0.0845, 0.8689], ["O", "1a", 0.3841, 0.4122, 0.6567], ["O", "1a", 0.4214, 0.9527, 0.3273], ["O", "1a", 0.5664, 0.045, 0.6898], ["O", "1a", 0.5733, 0.9001, 0.1224], ["O", "1a", 0.5846, 0.5886, 0.3536], ["O", "1a", 0.6275, 0.4417, 0.028], ["O", "1a", 0.6403, 0.235, 0.2254], ["O", "1a", 0.6841, 0.7743, 0.961], ["O", "1a", 0.764, 0.7265, 0.7073], ["O", "1a", 0.774, 0.4018, 0.8136], ["O", "1a", 0.8025, 0.9386, 0.5146], ["O", "1a", 0.8419, 0.2616, 0.6201], ["O", "1a", 0.9591, 0.2258, 0.9411], ["O", "1a", 0.9827, 0.7581, 0.5853]], "relaxed_in": "r²SCAN+U (U = 1 eV on V)", "starting_structure": "a calculated one from the Materials Project"}, "values": {"sites": {"Cu1": {"Vzz_1e21_V_per_m2": -10.6, "asymmetry": 0.22, "Vzz_axis": "at 90° to its shortest bond (to O)", "isotope": "63Cu", "quadrupole_coupling_size_MHz": 56.5, "highest_NQR_line_MHz": 28.5}, "Cu2": {"Vzz_1e21_V_per_m2": -8.29, "asymmetry": 0.2, "Vzz_axis": "at 88° to its shortest bond (to O)", "isotope": "63Cu", "quadrupole_coupling_size_MHz": 44.1, "highest_NQR_line_MHz": 22.2}, "V1": {"Vzz_1e21_V_per_m2": -7.71, "asymmetry": 0.06, "isotope": "51V", "quadrupole_coupling_size_MHz": 9.69, "highest_NQR_line_MHz": 2.08}, "V2": {"Vzz_1e21_V_per_m2": -4.8, "asymmetry": 0.22, "isotope": "51V", "quadrupole_coupling_size_MHz": 6.04, "highest_NQR_line_MHz": 1.29}, "V3": {"Vzz_1e21_V_per_m2": -7.49, "asymmetry": 0.16, "isotope": "51V", "quadrupole_coupling_size_MHz": 9.42, "highest_NQR_line_MHz": 2.01}, "Sb": {"Vzz_1e21_V_per_m2": 2.65, "asymmetry": 0.8, "isotope": "121Sb", "quadrupole_coupling_size_MHz": 34.7, "highest_NQR_line_MHz": 9.5}, "P1": {"Vzz_1e21_V_per_m2": 1.54, "asymmetry": 0.37}, "P2": {"Vzz_1e21_V_per_m2": -3.0, "asymmetry": 0.31}, "P3": {"Vzz_1e21_V_per_m2": 3.06, "asymmetry": 0.75}, "P4": {"Vzz_1e21_V_per_m2": 2.83, "asymmetry": 0.88}, "P5": {"Vzz_1e21_V_per_m2": 2.14, "asymmetry": 0.52}, "P6": {"Vzz_1e21_V_per_m2": -2.05, "asymmetry": 0.88}, "O1": {"Vzz_1e21_V_per_m2": 8.17, "asymmetry": 0.9, "isotope": "17O", "quadrupole_coupling_size_MHz": 5.06, "highest_NQR_line_MHz": 1.36}, "O2": {"Vzz_1e21_V_per_m2": 9.6, "asymmetry": 0.79, "isotope": "17O", "quadrupole_coupling_size_MHz": 5.94, "highest_NQR_line_MHz": 1.63}, "O3": {"Vzz_1e21_V_per_m2": 13.2, "asymmetry": 0.43, "isotope": "17O", "quadrupole_coupling_size_MHz": 8.16, "highest_NQR_line_MHz": 2.37}, "O4": {"Vzz_1e21_V_per_m2": 13.5, "asymmetry": 0.25, "isotope": "17O", "quadrupole_coupling_size_MHz": 8.38, "highest_NQR_line_MHz": 2.49}, "O5": {"Vzz_1e21_V_per_m2": 10.4, "asymmetry": 0.17, "isotope": "17O", "quadrupole_coupling_size_MHz": 6.45, "highest_NQR_line_MHz": 1.92}, "O6": {"Vzz_1e21_V_per_m2": 9.23, "asymmetry": 0.28, "isotope": "17O", "quadrupole_coupling_size_MHz": 5.71, "highest_NQR_line_MHz": 1.69}, "O7": {"Vzz_1e21_V_per_m2": 9.29, "asymmetry": 0.7, "isotope": "17O", "quadrupole_coupling_size_MHz": 5.75, "highest_NQR_line_MHz": 1.6}, "O8": {"Vzz_1e21_V_per_m2": 12.5, "asymmetry": 0.62, "isotope": "17O", "quadrupole_coupling_size_MHz": 7.76, "highest_NQR_line_MHz": 2.19}, "O9": {"Vzz_1e21_V_per_m2": -9.79, "asymmetry": 0.84, "isotope": "17O", "quadrupole_coupling_size_MHz": 6.06, "highest_NQR_line_MHz": 1.65}, "O10": {"Vzz_1e21_V_per_m2": 15.0, "asymmetry": 0.04, "isotope": "17O", "quadrupole_coupling_size_MHz": 9.26, "highest_NQR_line_MHz": 2.78}, "O11": {"Vzz_1e21_V_per_m2": -8.4, "asymmetry": 0.97, "isotope": "17O", "quadrupole_coupling_size_MHz": 5.2, "highest_NQR_line_MHz": 1.38}, "O12": {"Vzz_1e21_V_per_m2": 9.41, "asymmetry": 0.25, "isotope": "17O", "quadrupole_coupling_size_MHz": 5.82, "highest_NQR_line_MHz": 1.73}, "O13": {"Vzz_1e21_V_per_m2": 13.7, "asymmetry": 0.27, "isotope": "17O", "quadrupole_coupling_size_MHz": 8.5, "highest_NQR_line_MHz": 2.51}, "O14": {"Vzz_1e21_V_per_m2": 10.2, "asymmetry": 0.18, "isotope": "17O", "quadrupole_coupling_size_MHz": 6.29, "highest_NQR_line_MHz": 1.87}, "O15": {"Vzz_1e21_V_per_m2": 10.1, "asymmetry": 0.26, "isotope": "17O", "quadrupole_coupling_size_MHz": 6.27, "highest_NQR_line_MHz": 1.86}, "O16": {"Vzz_1e21_V_per_m2": 10.1, "asymmetry": 0.08, "isotope": "17O", "quadrupole_coupling_size_MHz": 6.27, "highest_NQR_line_MHz": 1.88}, "O17": {"Vzz_1e21_V_per_m2": 9.71, "asymmetry": 0.07, "isotope": "17O", "quadrupole_coupling_size_MHz": 6.01, "highest_NQR_line_MHz": 1.8}, "O18": {"Vzz_1e21_V_per_m2": 9.21, "asymmetry": 0.69, "isotope": "17O", "quadrupole_coupling_size_MHz": 5.7, "highest_NQR_line_MHz": 1.59}, "O19": {"Vzz_1e21_V_per_m2": 9.74, "asymmetry": 0.29, "isotope": "17O", "quadrupole_coupling_size_MHz": 6.03, "highest_NQR_line_MHz": 1.78}, "O20": {"Vzz_1e21_V_per_m2": 10.2, "asymmetry": 0.12, "isotope": "17O", "quadrupole_coupling_size_MHz": 6.29, "highest_NQR_line_MHz": 1.88}, "O21": {"Vzz_1e21_V_per_m2": 9.57, "asymmetry": 0.1, "isotope": "17O", "quadrupole_coupling_size_MHz": 5.92, "highest_NQR_line_MHz": 1.77}, "O22": {"Vzz_1e21_V_per_m2": 9.17, "asymmetry": 0.91, "isotope": "17O", "quadrupole_coupling_size_MHz": 5.68, "highest_NQR_line_MHz": 1.52}, "O23": {"Vzz_1e21_V_per_m2": 9.37, "asymmetry": 0.75, "isotope": "17O", "quadrupole_coupling_size_MHz": 5.8, "highest_NQR_line_MHz": 1.6}, "O24": {"Vzz_1e21_V_per_m2": 13.9, "asymmetry": 0.34, "isotope": "17O", "quadrupole_coupling_size_MHz": 8.62, "highest_NQR_line_MHz": 2.53}}}, "ground_state": {"method": "r²SCAN+U", "program": "dft", "energy_above_hull_meV_per_atom": 27, "magnetic_order": "ferrimagnetic", "kind_of_order_is_decided_in_this_method": false}, "notes_on_the_results": {"notes": ["By Löwdin's projections, Cu1's d orbitals hold 9.51 electrons, and dxy + dx²−y² − (dxz + dyz)/2 − dz² is −0.43, with z along the axis of Vzz; Cu2's d orbitals hold 9.37 electrons, and dxy + dx²−y² − (dxz + dyz)/2 − dz² is −0.52, with z along the axis of Vzz. These counts move charge from anions to cations, so they compare only between sites with like neighbours, and to about 0.03 electron. A positive imbalance makes Vzz more positive, but uneven p orbitals, which aren't counted, often outweigh it.", "At V1, V2, V3, Sb, P1, P2, P3, P4, P5, P6, O1, O2, O3, O4, O5, O6, O7, O8, O9, O10, O11, O12, O13, O14, O15, O16, O17, O18, O19, O20, O21, O22, O23 and O24, a coarser mesh of k-points may change the gradient by up to a quarter, or by 0.04 × 10²¹ V/m² where it is small.", "Where the asymmetry is near 1, Vzz's sign and axis say little.", "The remaining notes are on the crystal's structure and ground state.", "The crystal's relaxation moved far from the starting structure.", "The crystal's relaxation began in space group R3 with 36 atoms in the primitive cell, and didn't keep that symmetry.", "The magnetic order is undecided, since the lowest states are too close to rank with confidence.", "The electrons with a U may settle in several states, and this is the lowest that a search found in this cell.", "The ground state's Fermi level lies about 0.3 eV below a gap of about 0.8 eV, with 2 holes between them for every 36 atoms.", "The crystal comes out as a metal with its U, which suits insulators: a U favours moments, and an order of charges or orbitals that would open a gap can be missed."]}, "run_times": {"this_property": ["r²SCAN+U single point with electric field gradients, 2 runs (36 atoms, spin-polarised): 6.4 min (5×5×5 k-mesh) and 18 min (6×6×6 k-mesh) on 16 vCPUs (AMD EPYC).", "r²SCAN+U single point (36 atoms, 6×6×6 k-mesh, spin-polarised): 20 min on 16 vCPUs (AMD EPYC).", "Together these used 12 vCPU-hours."]}}